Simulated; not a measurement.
{"formula": "LaTaO4", "space_group": "Cmc2_1", "property": "point defect", "of": {"defect": "W on Ta's site"}, "method": {"name": "r²SCAN supercell at one k-point, searched from several starting structures in PBEsol, relaxed in VASP, given its energies by single points in our DFT code, corrected for its size, and set against HSE06's band edges, with VASP's changes of energy in a larger supercell of 120 atoms", "program": "VASP 6.6.1 for the supercells' structures, with our DFT code for their energies, our DFT code for the band edges and the permittivity, and pydefect 0.10.1 for the correction", "known_error": "Twenty donors' levels were 0.15 eV from measured ones on average, but the seven deeper than 0.1 eV were 0.4 off and the worst 1.4; formation energies were 0.5 eV off for Schottky and Frenkel pairs, nearly all in halides, and a like calculation of neutral oxygen vacancies was 0.8 eV off; those tests had no larger supercell. All those tests but the oxygen vacancies' had VASP's energies for the supercells, and not our DFT code's. The cells weren't relaxed again in our DFT code, which would usually change the energies only slightly. A capture's relaxation and emission peak are more sensitive to that."}, "notes": ["Charges from +1 to −3 were calculated, in a supercell of 60 atoms whose images lie 9.5 Å apart. There, at one mean-value k-point, away from Γ, VASP relaxed 28 defect structures with PBEsol, and then, with r²SCAN, the best at each charge that the defect held. A relaxation stops, often at its first step in the second functional, once it is predicted to gain under 4 meV more in the first or 8 meV in the second, and that gain is counted. One that runs out of steps may have up to 50 meV left. The size correction (after Kumagai and Oba) uses a static permittivity of 27 to 67 by axis.", "Where W has a partly filled d or f shell, its levels are less sure, since r²SCAN misplaces such a shell.", "The remaining notes are on the crystal's structure and ground state.", "In a wide-gap oxide of Ti, V, Nb, Ta, Mo or W, the gap in r²SCAN is typically 0 to 15% below the measured edge of absorption, by our tests."], "caution": "Some of these results are doubtful; see the notes after them.", "values": {"host_band_gap_eV": 4.91, "stable_charges": [1, 0, -1], "further_charges_may_be_stable": true, "transition_levels": [{"charges": "+1/0", "above_valence_band_eV": 3.94, "below_conduction_band_eV": 0.97}, {"charges": "0/-1", "above_valence_band_eV": 4.18, "below_conduction_band_eV": 0.73}], "formation_energy_with_fermi_level_at_valence_band_top_eV": {"+1": -3.36, "0": 0.58, "-1": 4.76}, "formation_energy_with_fermi_level_in_mid_gap_eV": -0.9, "growth_for_these_energies": {"favours_the_defect": "most", "chemical_potentials_from_elements_at_0_K_eV": {"W": 0.0, "Ta": -2.99}, "in_equilibrium_with": ["elemental W", "solid La₂WO₆ from the Materials Project", "solid La₇Ta₃W₄O₃₀ from the Materials Project"]}, "unpaired_electrons": {"+1": 0, "0": 1, "-1": 2}, "capture_of_a_carrier": {"charge_before": 0, "captures": "hole", "zero_phonon_line_eV": 3.94, "relaxation_energy_eV": 0.94, "mean_phonon_energy_meV": 84, "huang_rhys_factor": 11.1, "classical_barrier_to_nonradiative_capture_eV": 2.41, "emission_peak_if_radiative_eV": 3.0, "emission_width_at_300_K_eV": 0.69}}, "structure": {"cell": {"a": 3.952, "b": 14.707, "c": 5.649}, "sites": [["La", "4a", 0, 0.1712, 0], ["Ta", "4a", 0, 0.4148, 0.0473], ["O", "4a", 0, 0.0865, 0.5801], ["O", "4a", 0, 0.301, 0.2536], ["O", "4a", 0, 0.3367, 0.7804], ["O", "4a", 0, 0.4692, 0.3901]], "relaxed_in": "r²SCAN", "starting_structure": "a measured one from the Crystallography Open Database"}, "ground_state": {"method": "r²SCAN", "program": "our DFT code", "energy_above_hull_meV_per_atom": 0, "magnetic_order": "none"}, "notes_on_the_results": {"notes": ["The perfect crystal gains by a distortion that a defect or a carrier set off in another calculation, so it is probably unstable at 0 K, and these numbers are for the undistorted form.", "Aligned by the mean electrostatic potential, HSE06's valence-band top lies 0.69 eV below r²SCAN's, and its conduction-band bottom 0.35 eV above r²SCAN's, whose gap is 3.87 eV with the supercell's settings. These values leave out spin–orbit coupling, which narrows the ground state's gap by 0.05 eV. Unless it is said below, a deep level stays put while those edges move, so its depth changes by that edge's shift.", "The formation energies and levels are from single points in our DFT code with r²SCAN, at the same k-point, on the structures that VASP relaxed: the perfect cell's and the defect's at charges of +1, 0, −1, −2 and −3. The elements' energies are our DFT code's too, as the chemical potentials are. The structures, the spins, the orbitals that decide which states count, the changes in the larger supercell and the relaxation that follows a capture are VASP's. So are r²SCAN's own gap and band edges above, and the energy by which the perfect crystal traps a carrier, which therefore compares only roughly with the energies here.", "With r²SCAN, VASP also relaxed the states that are stable or nearly so in a larger supercell, of 120 atoms whose images lie 12.3 Å apart, and corrected them likewise. That changed their energies by 0.00 eV at +1, 0.00 eV at 0 and +0.03 eV at −1. The results include those changes, while the structures, the relaxation that follows a capture and any other state's energy are the first cell's. Counting from the valence-band top, the first cell alone gave (+1/0) at 3.94 eV; (0/−1) at 4.14 eV.", "At a charge of +1, it has 6 O at 1.83 to 2.04 Å, where Ta had 6 O at 1.90 to 2.10 Å. At a charge of 0, with one unpaired electron and 71% of the atoms' spin on one W, it has 6 O at 1.85 to 2.06 Å, where Ta had 6 O at 1.90 to 2.10 Å. At a charge of −1, with two unpaired electrons and 69% of the atoms' spin on one W, it has 6 O at 1.93 to 2.04 Å, where Ta had 6 O at 1.90 to 2.10 Å.", "At a charge of 0 the defect can capture a hole from the valence-band top, which frees 3.94 eV. The atoms then move, by 2.1 amu^½ Å in mass-weighted distance, and give 0.94 eV to phonons, so the emission peaks at 3.00 eV. Of that relaxation, 0.42 eV is the correction for the cell's size, mostly for the ions' polarisation beyond it. The motion and its forces are only those within the cell. By the forces that set off that motion, the phonons' mean energy is 84 meV, and so the Huang–Rhys factor is 11. That makes the band 0.66 eV wide at half its height in the cold, and 0.69 eV at 300 K. The two states' parabolas cross 2.4 eV up, which is the classical barrier to capture without light. Any error in HSE06's gap passes into these energies. Stiff modes rule the phonons' mean energy, so the Huang–Rhys factor is a lower bound. The hole is taken from its band's edge, though by this method it first traps itself in this crystal, by 0.67 eV, which would lower the zero-phonon line by as much. In our tests in GaN, this method's emission peaks were 0.15 to 0.9 eV too low.", "These further numbers aren't settled. A state at a charge of −2 isn't counted, since a carrier is too loosely held for this method to be trusted on its energy. If it is counted, then by r²SCAN's own states, at +1, 0, −1, −2 and −3, (−1/−2) lies 0.05 eV below the conduction-band bottom. A carrier in a wide orbital is counted from its band edge there, and moves with it from r²SCAN to HSE06. The energy of so spread an electron depends on the cell. At its one k-point, the perfect crystal's lowest empty level lies 0.12 eV above the conduction-band bottom.", "These numbers aren't settled, and are only for information. With the Fermi level at the valence-band top, the formation energy came out at 15.38 eV at a charge of −3.", "O₂ is taken as no richer than at 1000 K and 1 bar, and all else is at 0 K. With the Fermi level less than 3.36 eV above the valence-band top, or less than 0.15 eV below the conduction-band bottom, its energy is below zero, so it would form until it had pushed the Fermi level back.", "The charge 0 is stable by only 0.12 eV, which is within this method's error, so it may not be stable at all. Each charge's spin was chosen in PBEsol, at a k-point that splits degenerate levels, so a higher one may be the true one. Only the nearest neighbours are listed, so longer bonds may be left out. In such a compound of Ta, HSE06's gap may be too wide as well as too narrow, and the levels' depths err with it. The edges' error also passes into the formation energies of charged states, and of those with a shallow or localised carrier.", "Another form of this crystal is 5 meV per atom lower, so this one may be unstable to a distortion that this supercell can't hold."]}, "run_times": {"this_property": ["Our DFT code, HSE06 single point with band energies (12 atoms, 36 k-points, bands at 6 k-points): 65 s on 16 vCPUs (AMD EPYC).", "Our DFT code, r²SCAN single point with band energies (12 atoms, 135 k-points, bands at 4 k-points): 10 s on 4 vCPUs (AMD EPYC).", "Our DFT code, r²SCAN DFPT Γ-point phonons, permittivity and Born charges with their ground state (12 atoms, 48 k-points, further k-points of its own for the field's response): 23 s on 16 vCPUs (AMD EPYC).", "pydefect, finite-size charge corrections, 34 runs: 2 to 4 s each on 4 vCPUs, summing to 91 s.", "Our DFT code, r²SCAN single point, 6 runs (60 atoms, 1 k-point): from 30 s (charged cell) to 88 s (spin-polarised) on 4 vCPUs (Intel Xeon), summing to 6.2 min.", "Its runs, timed or not, include those on the perfect crystal, and any on an element, but not those behind its hull of competing phases."]}}